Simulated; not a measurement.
{"formula": "Mg2InSn2", "space_group": "P4/mbm", "property": "electric field gradients and quadrupole couplings", "method": {"name": "r²SCAN", "program": "dft", "known_error": "In our tests on 74 crystals, 83 quadrupole couplings of various elements lay typically 10% from the measured ones, and within 25% four times in five, though small ones can be far off."}, "notes": ["The gradients are for atoms at rest. Vzz is the tensor's principal value of largest size. A coupling is the size of eQVzz/h, for the isotope's tabulated quadrupole moment Q (Stone, IAEA, INDC(NDS)-0833, 2021).", "Spin–orbit coupling is left out, which can move the gradients at and beside In and Sn. In our tests it moved some heavy elements' by next to nothing, and Bi's in Bi₂Se₃ by over half.", "The remaining notes are on the crystal's structure and ground state.", "r²SCAN puts grey tin, the reference for Sn, about 0.1 eV per atom too far below white tin, the metal (against the real difference in Mehl et al., arXiv:2010.07168). So a metal's formation energy can be about 0.1 eV too high for each Sn atom, as our fit to measured intermetallics also finds, with a wide scatter. That changes its energy above the hull only where elemental Sn is a competing phase."], "caution": "Some of these results are doubtful; see the notes after them.", "values": {"sites": {"Mg": {"Vzz_1e21_V_per_m2": 0.55, "asymmetry": 0.16, "isotope": "25Mg", "quadrupole_coupling_size_MHz": 2.65, "highest_NQR_line_MHz": 0.79}, "In": {"Vzz_1e21_V_per_m2": -5.69, "asymmetry": 0.0, "Vzz_axis": "along c (towards a neighbouring In)", "isotope": "115In", "quadrupole_coupling_size_MHz": 106, "highest_NQR_line_MHz": 17.7}, "Sn": {"Vzz_1e21_V_per_m2": -13.2, "asymmetry": 0.57}}}, "structure": {"cell": {"a": 8.868, "c": 3.19}, "sites": [["Mg", "4g", 0.1307, 0.6307, 0], ["In", "2a", 0, 0, 0], ["Sn", "4h", 0.3339, 0.8339, 0.5]], "relaxed_in": "r²SCAN", "starting_structure": "a calculated one from the Alexandria database"}, "ground_state": {"method": "r²SCAN", "program": "dft", "energy_above_hull_meV_per_atom": 137, "magnetic_order": "none"}, "notes_on_the_results": {"notes": ["By Löwdin's projections, In's p orbital along the axis of Vzz holds 0.60 electrons, and the two across it 0.55 each on average. These counts move charge from anions to cations, so they compare only between sites with like neighbours, and to about 0.03 electron. In our tests an imbalance of under 0.2 electron followed the gradient poorly.", "At Mg and Sn, a coarser mesh of k-points may change the gradient by up to a quarter, or by 0.04 × 10²¹ V/m² where it is small.", "The remaining notes are on the crystal's structure and ground state.", "Another structure of this formula, one from Alexandria in space group P4/mbm too but with its atoms arranged differently, lies 48 meV per atom below the crystal."]}, "run_times": {"this_property": ["r²SCAN single point with electric field gradients (10 atoms, 1,568 k-points): 13 s on 16 vCPUs (AMD EPYC).", "r²SCAN single point with electric field gradients (10 atoms, 700 k-points): 18 s on 4 vCPUs (AMD EPYC).", "r²SCAN single point (10 atoms, 352 k-points): 16 s on 4 vCPUs (AMD EPYC).", "Together these used 5.7 vCPU-minutes."]}}